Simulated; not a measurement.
{"material": "amorphous SiO₂/largely crystalline HfO₂ with an oxide layer of 50% Po and 50% Th", "family": "dipole layers between amorphous silica and largely crystalline hafnia", "design": {"dopant": "Th", "codopant": "Po", "share": 50}, "added_cations_1e14_per_cm2": {"Po": 3.63, "Th": 3.63}, "method": "Learned potentials made this structure. NEP89 quenched the two films, and PET-MAD relaxed them, and then, with every mass set to 25 u, melted the middle of the stack at 5000 K, held it at 3200 K for 4.5 ps, cooled it to 1400 K in 9 ps and then to 100 K, and relaxed it. r²SCAN at 500 eV (PAW, Γ point, dipole correction) then relaxed it for up to 12 steps, towards 0.12 eV/Å. Atoms tagged 0 stayed where the potentials put them, and those tagged 2 moved as one body. The undoped stacks' and crystalline oxides' values were calculated beforehand in the DFT code, with the same PAW files. A threshold shift is the vacuum step of a blank, which is the same stack with a layer of HfO₂, less this stack's.", "check_against_measurements": "This method missed its check: for six elements, differences between mean shifts were 0.32 V off, where 0.25 was allowed and predicting no change gives 0.44. That supports a large change's direction, and not its size. The other quantities are unchecked. No measured shift was compared for Po. No measured shift was compared for Th.", "limits": "There is no silicon channel, gate metal or fixed charge, and the layer was put at the interface by hand. The potentials have no explicit long-range electrostatics. PET-MAD's energies favour large dipoles more than r²SCAN's do, so it probably exaggerates differences between layers. The slab's free faces can set its gap. The melt's height is fixed by an assumed volume for each oxide, which the added thickness mostly repeats.", "note": "This is one small glass. Its step scatters from glass to glass by 0.6 to 1.2 V, depending on the layer, so only the mean of many is a prediction. A state's shares are as the DFT code divides it among the atoms, and another division would give other shares.", "zero_of_the_shifts": "The blank only adds HfO₂ to HfO₂, which should shift nothing, yet its vacuum step lies 0.26 ± 0.05 V from that of the stack with no layer, for an unknown cause. So the zero of these shifts is unsure by about that much, and those from the blank were mostly more negative than the measured ones.", "threshold_shift_of_all_cells_V": {"mean": -0.834, "standard_error": 0.07, "cells": 127, "mean_from_the_stack_with_no_layer": -0.569}, "r2SCAN": {"vacuum_step_hafnia_less_silica_eV": -1.031, "slab_gap_eV": 3.311, "highest_filled_state_shares": {"O": 0.95, "Si": 0.0, "Hf": 0.05, "Po": 0.0, "Th": 0.0}, "lowest_empty_state_shares": {"O": 0.47, "Si": 0.02, "Hf": 0.02, "Po": 0.46, "Th": 0.02}, "threshold_shift_V": -0.824, "largest_force_left_eV_per_angstrom": 0.248, "dopants": {"Po": {"effective_coordination_number": 3.33, "oxygen_bond_angstrom": 2.051, "share_of_its_oxygens_on_Si": 0.4, "share_of_its_oxygens_on_Hf": 0.47}, "Th": {"effective_coordination_number": 4.97, "oxygen_bond_angstrom": 2.312, "share_of_its_oxygens_on_Si": 0.3, "share_of_its_oxygens_on_Hf": 0.65}}, "Si_O_Si_bridges": 39, "oxygens_on_one_Si": 18, "O_O_bonds": 0}, "structure_from_the_learned_potentials": {"cell_angstrom": [10.5, 10.5, 30.0], "elements": "O O O O O O O O O O Si O O Si O Si O Si Si Si O O Si O Si Si O O O O O O O O O Si Si Si Si O O O O Si Si Si Si O O O O O O Si O Si Si Si O Si Si O O O Si O O O O O O O Hf O O Hf O O O Hf Hf O Hf O Hf Hf Hf Hf O Hf O O Hf O O O Hf Hf Hf O O O O O O O O O O O O Hf Hf O Hf Hf O O O Hf O O Hf O O O O O Hf O O O O O O Hf O O Hf O O O O Hf O O O Po Th Th Po Po O O O O O O O Th O O O Th O O Po O", "tags": "000000101001100110010111001110000001011111110011010100101011101010111111111211222211112211212122112222211112221211221211111121212122122122112222111111111111111111111111", "positions_angstrom": [[5.554, 1.892, 6.31], [6.562, 4.452, 5.802], [10.26, 9.547, 7.748], [0.335, 1.472, 8.867], [4.855, 10.169, 7.675], [3.696, 0.195, 5.334], [7.466, 3.433, 9.801], [0.95, 10.071, 5.421], [3.622, 7.596, 13.642], [6.982, 8.707, 7.776], [5.445, 3.518, 6.605], [6.3, 7.231, 13.649], [6.46, 3.393, 12.882], [2.313, 3.588, 6.238], [0.058, 5.784, 8.013], [4.718, 6.609, 9.955], [9.776, 3.556, 9.239], [0.138, 5.9, 6.399], [1.889, 1.726, 8.47], [4.901, 6.907, 12.903], [4.656, 7.613, 8.58], [0.99, 5.055, 10.282], [2.079, 7.787, 13.113], [8.903, 8.649, 12.838], [2.177, 0.62, 5.794], [10.296, 10.442, 9.076], [6.97, 7.702, 18.872], [3.945, 0.267, 11.467], [1.64, 1.488, 12.06], [8.821, 9.131, 5.717], [3.919, 3.954, 6.147], [5.776, 3.847, 8.195], [0.394, 7.495, 6.049], [2.238, 0.575, 7.403], [6.264, 9.827, 5.534], [5.505, 10.415, 11.307], [7.304, 8.705, 6.162], [4.773, 3.675, 13.0], [10.156, 5.128, 9.426], [7.219, 7.986, 16.248], [8.772, 0.826, 9.454], [6.106, 5.744, 9.966], [4.893, 7.431, 11.354], [2.136, 5.622, 11.207], [7.601, 5.665, 6.245], [6.919, 4.729, 8.999], [8.774, 2.441, 9.888], [5.969, 9.671, 12.631], [7.612, 5.646, 7.867], [3.456, 5.62, 10.211], [9.173, 5.46, 5.798], [6.337, 1.313, 11.189], [2.057, 3.175, 7.786], [10.387, 9.056, 6.205], [0.422, 9.644, 10.294], [5.102, 0.3, 6.191], [7.297, 2.066, 12.224], [5.566, 8.991, 8.541], [1.898, 4.829, 12.626], [3.072, 1.616, 11.317], [0.889, 1.466, 15.359], [7.103, 7.134, 5.708], [8.767, 2.345, 11.562], [1.957, 2.213, 5.372], [7.465, 8.666, 17.691], [1.336, 4.87, 5.888], [5.862, 9.54, 10.007], [1.531, 3.54, 17.47], [9.077, 3.695, 14.846], [1.742, 9.354, 12.974], [2.866, 1.768, 9.729], [10.23, 1.58, 16.512], [2.848, 0.307, 20.568], [0.25, 7.009, 18.503], [4.992, 7.054, 20.936], [1.366, 7.287, 23.133], [1.564, 8.988, 16.755], [0.021, 4.243, 20.012], [8.365, 5.922, 24.609], [10.116, 4.622, 24.238], [4.868, 2.038, 23.136], [4.868, 5.919, 24.605], [7.263, 3.01, 15.029], [8.512, 9.989, 19.991], [6.78, 6.181, 20.256], [10.074, 6.238, 20.293], [6.614, 9.871, 24.235], [6.618, 4.626, 24.236], [6.686, 10.087, 17.944], [0.398, 5.098, 13.943], [6.614, 8.398, 22.843], [4.53, 2.614, 17.472], [1.365, 2.036, 23.138], [3.203, 4.092, 19.766], [1.364, 8.727, 24.658], [8.364, 0.669, 24.613], [5.047, 3.195, 19.315], [10.101, 0.45, 20.6], [10.114, 9.873, 24.236], [3.116, 3.148, 22.852], [10.116, 3.148, 22.85], [8.362, 8.728, 24.655], [4.869, 3.478, 24.663], [3.95, 2.897, 11.85], [4.418, 3.057, 14.448], [1.204, 9.761, 20.39], [6.586, 4.097, 20.317], [4.862, 0.669, 24.608], [10.116, 8.398, 22.846], [3.116, 8.4, 22.846], [5.287, 5.367, 18.614], [8.365, 7.286, 23.131], [1.535, 2.988, 19.384], [8.446, 5.39, 19.3], [4.865, 7.287, 23.132], [3.117, 4.622, 24.238], [1.35, 1.829, 21.071], [1.366, 5.918, 24.607], [8.507, 3.247, 17.572], [8.453, 3.368, 19.638], [1.074, 7.018, 14.134], [4.771, 1.779, 20.814], [10.18, 3.696, 16.599], [0.141, 5.546, 15.966], [8.366, 3.479, 24.663], [8.413, 7.147, 21.068], [10.113, 5.87, 22.651], [1.373, 6.957, 20.955], [8.366, 2.036, 23.138], [6.974, 1.871, 18.997], [1.365, 3.476, 24.666], [3.108, 0.62, 22.652], [1.121, 3.113, 14.943], [3.116, 5.871, 22.652], [10.111, 0.62, 22.653], [3.237, 3.159, 16.105], [4.865, 8.727, 24.659], [6.613, 0.621, 22.652], [8.407, 0.987, 17.662], [4.922, 9.767, 15.624], [1.362, 0.668, 24.61], [6.617, 5.871, 22.648], [6.618, 3.149, 22.849], [3.114, 9.874, 24.236], [6.355, 4.523, 15.91], [7.339, 1.301, 16.056], [4.678, 5.279, 12.89], [5.244, 6.102, 16.645], [6.426, 0.004, 20.322], [6.834, 9.591, 14.565], [0.202, 10.482, 12.318], [8.17, 6.979, 11.958], [3.502, 5.144, 16.277], [1.944, 7.184, 11.612], [8.996, 9.36, 17.455], [7.524, 1.318, 13.626], [0.191, 0.477, 14.345], [9.315, 5.684, 12.97], [2.602, 1.272, 18.855], [3.564, 9.904, 17.263], [8.495, 1.954, 21.12], [3.737, 7.638, 17.924], [4.293, 9.734, 19.696], [3.215, 6.546, 19.752], [9.994, 1.76, 19.056], [8.996, 5.986, 10.176], [0.014, 7.754, 16.628], [2.394, 1.173, 15.918]]}, "structure_after_r2SCAN": {"cell_angstrom": [10.5, 10.5, 30.0], "elements": "O O O O O O O O O O Si O O Si O Si O Si Si Si O O Si O Si Si O O O O O O O O O Si Si Si Si O O O O Si Si Si Si O O O O O O Si O Si Si Si O Si Si O O O Si O O O O O O O Hf O O Hf O O O Hf Hf O Hf O Hf Hf Hf Hf O Hf O O Hf O O O Hf Hf Hf O O O O O O O O O O O O Hf Hf O Hf Hf O O O Hf O O Hf O O O O O Hf O O O O O O Hf O O Hf O O O O Hf O O O Po Th Th Po Po O O O O O O O Th O O O Th O O Po O", "tags": "000000101001100110010111001110000001011111110011010100101011101010111111111211222211112211212122112222211112221211221211111121212122122122112222111111111111111111111111", "positions_angstrom": [[5.554, 1.892, 6.31], [6.562, 4.452, 5.802], [10.26, 9.547, 7.748], [0.335, 1.472, 8.867], [4.855, 10.169, 7.675], [3.696, 0.195, 5.334], [7.492, 3.453, 9.828], [0.95, 10.071, 5.421], [3.68, 7.379, 13.627], [6.982, 8.707, 7.776], [5.445, 3.518, 6.605], [6.404, 7.146, 13.704], [6.752, 3.304, 12.845], [2.313, 3.588, 6.238], [0.058, 5.784, 8.013], [4.771, 6.606, 9.959], [9.745, 3.557, 9.109], [0.138, 5.9, 6.399], [1.889, 1.726, 8.47], [5.022, 6.794, 12.929], [4.656, 7.613, 8.58], [1.118, 4.833, 10.204], [2.191, 7.655, 13.0], [8.976, 8.438, 12.842], [2.177, 0.62, 5.794], [10.296, 10.442, 9.076], [7.798, 7.467, 18.882], [4.102, 0.246, 11.402], [1.845, 1.488, 12.076], [8.821, 9.131, 5.717], [3.919, 3.954, 6.147], [5.776, 3.847, 8.195], [0.394, 7.495, 6.049], [2.238, 0.575, 7.403], [6.264, 9.827, 5.534], [5.655, 10.339, 11.344], [7.304, 8.705, 6.162], [5.08, 3.563, 13.007], [10.252, 5.067, 9.411], [7.854, 7.918, 16.25], [8.75, 0.816, 9.337], [6.185, 5.782, 9.967], [4.954, 7.37, 11.391], [2.232, 5.475, 11.135], [7.601, 5.665, 6.245], [6.919, 4.729, 8.999], [8.797, 2.422, 9.8], [6.099, 9.608, 12.677], [7.612, 5.646, 7.867], [3.568, 5.538, 10.174], [9.173, 5.46, 5.798], [6.547, 1.201, 11.233], [2.057, 3.175, 7.786], [10.387, 9.056, 6.205], [0.405, 9.728, 10.35], [5.102, 0.3, 6.191], [7.535, 1.974, 12.221], [5.566, 8.991, 8.541], [2.045, 4.717, 12.58], [3.262, 1.613, 11.281], [1.601, 1.223, 15.488], [7.103, 7.134, 5.708], [8.949, 2.283, 11.462], [1.957, 2.213, 5.372], [8.185, 8.501, 17.721], [1.336, 4.87, 5.888], [5.94, 9.474, 10.015], [2.251, 3.424, 17.608], [9.762, 3.483, 14.883], [2.028, 9.234, 12.731], [2.9, 1.776, 9.718], [10.946, 1.342, 16.65], [3.692, 0.201, 20.745], [1.145, 6.804, 18.695], [5.879, 6.936, 21.076], [2.236, 7.182, 23.292], [2.286, 8.801, 16.912], [0.861, 4.089, 20.228], [9.236, 5.816, 24.768], [10.986, 4.517, 24.397], [5.739, 1.933, 23.296], [5.739, 5.814, 24.765], [7.939, 2.808, 15.093], [9.355, 9.956, 19.995], [7.648, 6.056, 20.374], [10.94, 6.075, 20.52], [7.484, 9.766, 24.394], [7.489, 4.52, 24.395], [7.462, 9.925, 18.075], [0.626, 5.02, 13.973], [7.485, 8.293, 23.003], [5.274, 2.508, 17.562], [2.236, 1.931, 23.297], [4.014, 3.965, 19.892], [2.235, 8.622, 24.818], [9.234, 0.564, 24.772], [5.864, 3.066, 19.406], [10.935, 0.356, 20.746], [10.984, 9.768, 24.396], [3.987, 3.043, 23.011], [10.987, 3.043, 23.009], [9.233, 8.623, 24.815], [5.74, 3.373, 24.822], [4.188, 2.832, 11.859], [4.784, 2.948, 14.46], [2.04, 9.673, 20.542], [7.409, 3.976, 20.42], [5.733, 0.564, 24.767], [10.986, 8.293, 23.005], [3.986, 8.294, 23.005], [6.078, 5.203, 18.716], [9.236, 7.181, 23.29], [2.343, 2.856, 19.53], [9.326, 5.251, 19.47], [5.735, 7.182, 23.291], [3.988, 4.517, 24.398], [2.2, 1.726, 21.226], [2.237, 5.812, 24.766], [9.319, 3.089, 17.722], [9.288, 3.234, 19.77], [1.124, 6.994, 14.023], [5.622, 1.644, 20.941], [10.95, 3.49, 16.666], [0.766, 5.353, 16.0], [9.237, 3.374, 24.822], [9.262, 7.036, 21.207], [10.984, 5.764, 22.81], [2.233, 6.844, 21.126], [9.236, 1.931, 23.297], [7.757, 1.731, 19.122], [2.236, 3.371, 24.825], [3.979, 0.515, 22.811], [1.812, 2.852, 15.099], [3.986, 5.766, 22.811], [10.982, 0.515, 22.812], [3.882, 3.009, 16.249], [5.736, 8.622, 24.818], [7.484, 0.516, 22.811], [9.191, 0.819, 17.794], [5.507, 9.612, 15.715], [2.233, 0.563, 24.77], [7.488, 5.766, 22.808], [7.489, 3.044, 23.008], [3.985, 9.769, 24.396], [7.026, 4.314, 15.959], [8.145, 1.168, 16.152], [4.927, 5.162, 12.878], [5.946, 5.915, 16.764], [7.253, -0.102, 20.473], [7.256, 9.368, 14.486], [0.523, 10.483, 12.409], [8.309, 6.727, 12.039], [4.217, 4.998, 16.42], [1.985, 7.033, 11.511], [9.758, 9.1, 17.531], [7.902, 1.228, 13.61], [0.896, 0.259, 14.447], [9.4, 5.491, 13.119], [3.426, 1.147, 19.008], [4.273, 9.746, 17.438], [9.341, 1.832, 21.265], [4.562, 7.475, 18.024], [5.113, 9.596, 19.882], [4.077, 6.418, 19.934], [10.841, 1.644, 19.19], [9.21, 5.977, 10.272], [0.753, 7.584, 16.887], [3.094, 0.952, 16.096]]}, "run_times": ["melt and quench of 2 cells with the learned potential PET-MAD, 64 runs (168 atoms): 4,283 to 6,099 s each on 4 vCPUs (AMD EPYC).", "r²SCAN relaxation, 128 runs (168 atoms): 510 to 3,477 s each on 16 vCPUs (AMD EPYC, Intel Xeon).", "HSE06 single point, 4 runs (168 atoms): 760 to 1,526 s each on 16 vCPUs (AMD EPYC, Intel Xeon)."]}